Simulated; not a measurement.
{"formula": "ZrPdAl2", "space_group": "Cmcm", "property": "orbital make-up of the electronic states", "method": {"name": "r²SCAN, with Löwdin's projections of the states", "program": "our DFT code", "known_error": "In our tests on 61 crystals, our DFT code and VASP agreed within 0.05 eV on a centre and 1 point on a share nine times in ten, but another choice of orbitals often changes a share by 10 to 60% of itself, and typically moves a centre by 0.1 eV, or by 0.3 for an early metal's d and 0.7 for a metal's p."}, "notes": ["Our DFT code projects the states on free atoms' orbitals, made orthogonal by Löwdin's method, and our own script averages over energy, so counts and shares are approximate.", "A shell's centre is the mean energy of the middle 80% of its filled states, over all its element's atoms, and its marks are the means around their 10% and 90% points. Its count includes its share of the bonds, so a formally empty shell has one too.", "Energies are from the Fermi level, and states are counted down to −12 eV, or −17 for Zr 4d and Al 3p. A shell may have gaps between its marks, so its centre is a mean and needn't be a level. Weight in a distant band can pull a mark far out, and the centre too.", "Densities of states are of both spins, and are converged to about 5%, except beside narrow peaks and in dips. Those at the Fermi level are averaged over about 0.1 eV, so beside a steep edge they take in its tail.", "The rest of the states lies in shells that aren't named, such as most elements' outer s, or in no orbital, as between the atoms. Most metals' empty p shells aren't projected on, so their neighbours' counts and shares take in part of that weight."], "values": {"filled_shells": {"Zr 4d": {"electrons_per_atom": 3.0, "centre_eV": -2.28, "lower_mark_eV": -5.7, "upper_mark_eV": -0.5}, "Pd 4d": {"electrons_per_atom": 9.2, "centre_eV": -4.43, "lower_mark_eV": -5.7, "upper_mark_eV": -2.8}, "Al 3p": {"electrons_per_atom": 2.3, "centre_eV": -3.37, "lower_mark_eV": -7.0, "upper_mark_eV": -1.0}}, "states_at_the_fermi_level_per_eV_per_atom": 0.36, "mean_states_per_eV_per_atom_in_ranges_from_the_fermi_level": {"−1.5 to 0 eV": 0.48, "−0.3 to 0 eV": 0.27, "0 to 0.3 eV": 0.58, "0 to 1.5 eV": 0.55}, "shares_at_the_fermi_level_percent": {"Zr 4d": 58, "Al 3p": 23, "Pd 4d": 11, "the rest": 8}, "states_at_the_fermi_level_per_eV_per_atom_of_its_element": {"Zr 4d": 0.83, "Pd 4d": 0.15, "Al 3p": 0.16}}, "structure": {"cell": {"a": 4.23, "b": 9.914, "c": 6.502}, "sites": [["Zr", "4c", 0, 0.0727, 0.25], ["Pd", "4c", 0, 0.7927, 0.25], ["Al", "8f", 0, 0.3682, 0.0487]], "relaxed_in": "r²SCAN", "starting_structure": "a calculated one from the Alexandria database"}, "ground_state": {"method": "r²SCAN", "program": "our DFT code", "energy_above_hull_meV_per_atom": 35, "magnetic_order": "none"}, "notes_on_the_results": {"notes": ["Within 1.5 eV of the Fermi level the density of states, per eV and atom and averaged over about 0.1 eV, is highest (0.92) at −1.05 eV. It stays above half of that from −2.12 to −0.83 eV, which reaches beyond those 1.5 eV. Within 1.5 eV of the Fermi level it is lowest (0.20) at −0.50 eV."]}, "run_times": {"this_property": ["Our DFT code, r²SCAN single point with density of states (8 atoms, 486 k-points, 2,890-point k-mesh for the density of states): 21 s on 16 vCPUs (AMD EPYC)."]}}